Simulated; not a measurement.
{"formula": "Sr2MgMoN4", "space_group": "Pmmn", "property": "electric field gradients and quadrupole couplings", "method": {"name": "r²SCAN", "program": "dft", "known_error": "In our tests on 74 crystals, 83 quadrupole couplings of various elements lay typically 10% from the measured ones, and within 25% four times in five, though small ones can be far off."}, "notes": ["The gradients are for atoms at rest. Vzz is the tensor's principal value of largest size. A coupling is the size of eQVzz/h, for the isotope's tabulated quadrupole moment Q (Stone, IAEA, INDC(NDS)-0833, 2021). A site's number counts its element's sites in the structure's order.", "The remaining notes are on the crystal's structure and ground state.", "The gap in r²SCAN is typically 20 to 30% too narrow, by our tests."], "values": {"sites": {"Sr": {"Vzz_1e21_V_per_m2": 9.24, "asymmetry": 0.78, "isotope": "87Sr", "quadrupole_coupling_size_MHz": 68.1, "highest_NQR_line_MHz": 10.8}, "Mg": {"Vzz_1e21_V_per_m2": -1.03, "asymmetry": 0.29, "isotope": "25Mg", "quadrupole_coupling_size_MHz": 4.95, "highest_NQR_line_MHz": 1.46}, "Mo": {"Vzz_1e21_V_per_m2": -9.2, "asymmetry": 0.1, "isotope": "95Mo", "quadrupole_coupling_size_MHz": 4.9, "highest_NQR_line_MHz": 1.47}, "N1": {"Vzz_1e21_V_per_m2": -2.18, "asymmetry": 0.34, "Vzz_axis": "at 45° to its shortest bond (to Mo)", "isotope": "14N", "quadrupole_coupling_size_MHz": 1.08, "highest_NQR_line_MHz": 0.899}, "N2": {"Vzz_1e21_V_per_m2": 1.95, "asymmetry": 0.13, "Vzz_axis": "at 79° to its shortest bond (to Mo)", "isotope": "14N", "quadrupole_coupling_size_MHz": 0.963, "highest_NQR_line_MHz": 0.755}}}, "structure": {"origin_choice": 2, "cell": {"a": 5.918, "b": 7.101, "c": 6.148}, "sites": [["Sr", "4e", 0.25, 0.0017, 0.2366], ["Mg", "2a", 0.25, 0.25, 0.7862], ["Mo", "2b", 0.25, 0.75, 0.798], ["N", "4e", 0.25, 0.5228, 0.6441], ["N", "4f", 0.5048, 0.25, 0.0144]], "relaxed_in": "r²SCAN", "starting_structure": "a calculated one from the Alexandria database"}, "ground_state": {"method": "r²SCAN", "program": "dft", "energy_above_hull_meV_per_atom": 40, "magnetic_order": "none"}, "notes_on_the_results": {"notes": ["By Löwdin's projections, N1's p orbital along the axis of Vzz holds 1.45 electrons, and the two across it 1.42 each on average; N2's p orbital along the axis of Vzz holds 1.39 electrons, and the two across it 1.45 each on average. These counts move charge from anions to cations, so they compare only between sites with like neighbours, and to about 0.03 electron. In our tests an imbalance of under 0.2 electron followed the gradient poorly.", "The remaining notes are on the crystal's structure and ground state.", "The crystal's relaxation began in space group Pmn2_1 with 16 atoms in the primitive cell, and ended within 0.03 Å of the higher symmetry of space group Pmmn."]}, "run_times": {"this_property": ["r²SCAN single point with electric field gradients (16 atoms, 150 k-points): 18 s on 4 vCPUs (AMD EPYC).", "r²SCAN single point (16 atoms, 150 k-points): 28 s on 4 vCPUs (AMD EPYC).", "Together these used 3.1 vCPU-minutes."]}}